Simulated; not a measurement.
{"material": "amorphous Fe₅₅Co₂₄B₁₆Ta₅", "nominal_atomic_percent": {"B": 16.0, "Co": 24.0, "Fe": 55.0, "Ta": 5.0}, "how_its_cells_were_made": "The learned potential PET-OMat-S 1.0 cooled 4 melts of about 100 atoms (starting temperature 2600 to 2900 K) at 71 to 81 K/ps, with its pressure corrected to DFT's, to 45% of their starting temperature, and then to 300 K in a few ps. VASP, in r²SCAN at one k-point, with collinear spin from a ferromagnetic start, then relaxed each glass's atoms and volume at 0 K. So fast a quench leaves more disorder than a real glass has, and the composition may really crystallise or unmix.", "cell": "Number 4 of 4. One cell's values scatter about the glass's.", "atoms_in_the_cell": {"B": 16, "Co": 25, "Fe": 56, "Ta": 5}, "structure": {"method": "A learned potential's quench, relaxed in r²SCAN by VASP.", "cubic_cell_side_angstrom": 10.368, "positions_angstrom": {"B": [[5.1, 6.22, 6.34], [4.64, 4.23, 3.47], [1.63, 3.71, 4.47], [1.0, 5.78, 6.56], [6.12, 6.44, 9.37], [10.28, 5.13, 9.37], [0.43, 1.88, 0.31], [1.77, 0.54, 7.95], [3.07, 4.27, 8.57], [9.81, 2.49, 6.93], [8.63, 3.73, 2.27], [0.49, 0.09, 4.95], [3.39, 3.15, 9.99], [3.22, 7.88, 8.76], [0.1, 6.49, 3.11], [8.6, 7.46, 0.76]], "Co": [[1.46, 0.96, 1.92], [7.46, 3.39, 0.48], [8.38, 7.8, 7.32], [5.03, 3.56, 7.52], [2.36, 0.23, 4.1], [8.33, 1.31, 7.68], [3.24, 8.34, 4.39], [5.37, 0.93, 7.69], [7.27, 9.75, 6.73], [2.07, 7.6, 0.24], [4.5, 7.22, 10.32], [3.05, 5.14, 0.22], [9.05, 3.58, 8.63], [2.31, 1.2, 9.97], [9.2, 1.33, 5.34], [2.23, 6.85, 2.51], [5.6, 9.4, 0.5], [0.3, 1.64, 8.62], [7.98, 3.67, 6.35], [7.34, 6.36, 5.78], [10.36, 7.9, 1.66], [3.57, 9.96, 8.18], [3.78, 0.88, 1.74], [6.54, 8.89, 2.55], [1.4, 8.99, 8.71]], "Fe": [[6.34, 6.29, 3.4], [2.08, 9.16, 2.2], [0.52, 2.04, 3.81], [7.43, 8.03, 9.48], [8.73, 5.75, 1.86], [8.36, 9.51, 1.04], [5.49, 4.57, 10.03], [8.13, 5.62, 9.81], [0.83, 8.34, 4.2], [1.36, 3.58, 9.66], [5.46, 2.29, 3.59], [8.53, 7.74, 3.25], [2.7, 4.67, 2.98], [0.83, 5.65, 0.88], [9.69, 6.46, 5.21], [1.72, 6.1, 8.59], [4.56, 5.71, 1.87], [6.83, 2.75, 8.71], [7.64, 0.13, 3.71], [4.27, 5.92, 8.3], [8.25, 4.91, 4.11], [0.34, 10.04, 0.34], [10.25, 4.02, 5.45], [9.45, 5.69, 7.51], [9.2, 9.55, 8.83], [6.75, 5.31, 7.74], [3.97, 1.85, 5.75], [10.03, 10.07, 3.04], [3.06, 2.41, 3.64], [6.54, 4.19, 2.41], [3.35, 9.51, 0.06], [2.14, 9.75, 6.26], [1.63, 6.1, 4.67], [9.78, 3.72, 0.57], [9.37, 1.74, 1.93], [3.0, 2.24, 7.97], [7.99, 2.59, 3.82], [4.18, 6.18, 4.36], [4.48, 9.89, 5.93], [10.04, 7.33, 9.58], [4.82, 10.36, 3.6], [4.85, 1.68, 9.83], [0.45, 7.79, 6.93], [1.43, 1.92, 6.04], [9.04, 9.04, 5.26], [3.01, 7.35, 6.57], [4.38, 8.05, 2.3], [5.87, 4.28, 5.21], [1.92, 3.11, 1.44], [8.73, 1.42, 10.04], [0.9, 3.93, 7.53], [6.86, 0.06, 9.27], [0.16, 4.39, 3.04], [10.27, 10.32, 6.95], [6.63, 6.91, 1.12], [4.45, 3.23, 1.49]], "Ta": [[5.93, 8.23, 4.93], [3.07, 4.51, 6.15], [6.56, 1.66, 5.74], [6.57, 1.23, 1.53], [5.47, 8.16, 7.83]]}}, "density": {"method": "The volume that VASP's r²SCAN gave after the learned potential's quench.", "known_error": "Against 31 measured amorphous metals it was 3% high on average, and its root-mean-square error in a change was 9%.", "g_per_cm3": 8.46}}